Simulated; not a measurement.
{"formula": "NaGdTiO4", "space_group": "Pbcm", "property": "band gap", "method": {"name": "HSE06, without phonons or spin–orbit coupling", "program": "dft"}, "notes": ["HSE06 with spin–orbit coupling isn't set up here for magnets.", "The remaining notes are on the crystal's structure and ground state.", "r²SCAN can choose the wrong magnetic order, or give one to a crystal that really has none."], "values": {"band_gap_eV": 4.23, "gap_type": "direct", "valence_top_at": "Γ", "conduction_bottom_at": "Γ", "least_direct_gap_eV": 4.23, "band_gap_with_spin_orbit_eV": null}, "structure": {"cell": {"a": 12.571, "b": 5.353, "c": 5.252}, "sites": [["Na", "4d", 0.0854, 0.0016, 0.25], ["Gd", "4d", 0.3929, 0.0203, 0.25], ["Ti", "4d", 0.2329, 0.5073, 0.25], ["O", "4c", 0.2564, 0.25, 0], ["O", "4c", 0.7181, 0.25, 0], ["O", "4d", 0.0951, 0.5399, 0.25], ["O", "4d", 0.4334, 0.4417, 0.25]], "relaxed_in": "r²SCAN", "starting_structure": "a calculated one from the Materials Project"}, "ground_state": {"method": "r²SCAN", "program": "dft", "energy_above_hull_meV_per_atom": 13, "band_gap_eV": 3.0, "magnetic_order": "antiferromagnetic"}, "notes_on_the_results": {"on_the_method": {"known_error": "In our tests on 35 oxides of early transition metals to which it gave over 4 eV, HSE06's gap was always wider than the measured one, mostly an edge of absorption, by 1.0 eV on average."}}, "run_times": {"this_property": ["HSE06 single point with band energies (28 atoms, 18 k-points, bands at 6 k-points, spin-polarised): 79 s on 16 vCPUs (AMD EPYC)."]}}